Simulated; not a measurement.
{"formula": "Na3MnH7", "space_group": "Fmm2", "property": "band gap", "method": {"name": "HSE06, without phonons or spin–orbit coupling", "program": "dft", "known_error": "In our tests on 44 magnetic insulators of 3d metals, HSE06 missed the measured gap, mostly an edge of absorption, by 0.7 eV on average, and was usually too wide."}, "notes": ["Whether the gap is direct is judged in the zone of the magnetic cell, which is twice as large as the crystal's primitive cell and folds its bands.", "Excitations within a partly filled d shell can absorb light far below this gap.", "The remaining notes are on the crystal's structure and ground state.", "r²SCAN can choose the wrong magnetic order, or give one to a crystal that really has none."], "structure": {"cell": {"a": 7.596, "b": 7.692, "c": 7.223}, "sites": [["Na", "4a", 0, 0, 0], ["Na", "8b", 0.25, 0.25, 0.233], ["Mn", "4a", 0, 0, 0.4735], ["H", "4a", 0, 0, 0.6956], ["H", "8c", 0, 0.2152, 0.4726], ["H", "8d", 0.1213, 0, 0.2994], ["H", "8d", 0.2013, 0, 0.5295]], "relaxed_in": "r²SCAN", "starting_structure": "a calculated one from the Alexandria database"}, "values": {"band_gap_eV": 2.7, "gap_type": "indirect, but nearly direct", "least_direct_gap_eV": 2.72, "sizes_of_the_largest_moments_within_atomic_spheres_μB": {"Mn": 0.87}}, "ground_state": {"method": "r²SCAN", "program": "dft", "energy_above_hull_meV_per_atom": 22, "band_gap_eV": 0.73, "magnetic_order": "antiferromagnetic"}, "notes_on_the_results": {"notes": ["The remaining notes are on the crystal's structure and ground state.", "The crystal lies 22 meV per atom above another structure of this formula, one built by analogy with a form of Na₃RuH₇, in space group P4_2/mnm."]}, "run_times": {"this_property": ["HSE06 single point (22 atoms, 32 k-points, spin-polarised): 35 s on 16 vCPUs (Intel Xeon)."]}}